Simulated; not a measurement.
{"film": "amorphous In–Ga–Zn oxide (In:Ga:Zn = 4:1:1)", "defect": "one added F", "series": "Added F atoms in amorphous In–Ga–Zn oxide (In:Ga:Zn = 4:1:1), from site to site", "method": "Plane-wave PAW DFT in our DFT code, at the one k-point (¼, ¼, ¼) and at the film's own fixed lattice. r²SCAN found the structures, with the middle of a smooth cutoff at 330 eV in the searches and then at 540 eV. HSE06, DD-PBE0 and HISS are single points at those structures, at 510 eV. DD-PBE0 has 1/ε∞ = 0.257 of exact exchange, by the film's calculated ε∞, and HISS is a double range-separated hybrid. An even number of electrons was relaxed without spin, and then tested for a lower magnetic state in r²SCAN, but not in the hybrids. \"HSE06, relaxed\" is no single point, but has each structure converged again in HSE06. At each charge DFT relaxed starting structures about the site. Where a first round of those gave a form of the wanted sort, with an even number of electrons, a learned potential proposed more. The lowest form of that sort was taken, which needn't be the lowest in the cell. Where hops were searched, it then settled, step by step, into any lower minimum that it reaches with its charge kept, either over less than 0.2 eV or, if that minimum is no hop away, by a way no higher than its lowest hop. The film wasn't annealed about it. Only the ion F⁻ was searched, between the film's atoms or in the place of an O that it pushes out. The first starts lay within about 3.5 Å of the chosen O, and were followed wherever they relaxed to. A formation energy has the Fermi level at the same method's conduction edge, counts F from ½F₂ at rest, and has Kumagai and Oba's correction for a charge's images. The edges are from a 2×2×2 mesh through Γ. Electrons that spread over more than a quarter of the atoms are the band's, and give no value. Atoms' charges and spins, lengths and harmonic wavenumbers are r²SCAN's, the last with all but the defect's own atoms held. A free energy adds the ideal gases, those atoms' modes and an O₂'s spin states, less the chosen O's three modes for each O of the film that those atoms include or replace, and no other change in the film's vibrations or edges. To see whether the glass itself had relaxed, each of r²SCAN's forms was undone and relaxed, which can miss a gain. A form one hop away wasn't, and may include one. It's the end of a hop that was recorded, and others may end lower. In, Ga and Zn count as bonded to O, F or N within 2.65, 2.35 and 2.5 Å, and to Cl within 0.35 more. Two anions are bonded within 2.1 Å, or 2.3 with Cl. A metal's count of O leaves out an added O₂. Its bond to O is broken or made if it passes that length by 0.15 Å on both sides. Coordinates are in Å from the middle of the defect's anions, or from the O that has most of a lone hole, as are a form's distances to the chosen site and to other forms. The film's change leaves out any atom that is added or taken out, with its bonds.", "film's_making": "The film is modelled by 7 cubic, periodic and stoichiometric cells of 174 atoms, with no surface and no hydrogen of their own. A learned potential cooled each from a melt, at 10 K/ps from 1,900 to 700 K, at no pressure. 1 more of this film's cells was dropped for beginning to crystallise. r²SCAN relaxed the cells to zero pressure, though a cube keeps a shear stress of about 1 GPa, and aged them: it put a vacancy (neutral, and +2) or a proton at each O, or a hydride beside each metal atom, relaxed, undid that and relaxed again, and kept any form that was over 0.04 eV lower with no O–O or metal–metal bond. A wider search can still find lower ones. A sputtered or ALD film isn't made so, and its structure may differ.", "known_errors": "At 30 sites of ten such defects in three compositions, r²SCAN's search was repeated with up to twice the starts and other random shakes. Of their 55 forms, 51 kept their energy within 0.05 eV. The other four differed by 0.3 to 0.5 eV (20 to 35% of r²SCAN's mean gap), two each way, so a search can miss a lower form. In cells four times as large, relaxed again in r²SCAN at the lower cutoff and with no new search, 55 formation energies moved by 0.13 eV, and 39 levels by 0.12 (root mean squares; both about 9% of that gap). Those of charged added O, of two holes and of two trapped electrons moved by up to 0.5. At the same structures, 16 r²SCAN levels differed in VASP by 0.04 eV, and 47 formation energies by 0.08 (root mean squares; 3 and 6% of that gap).", "lab_check": "No energy or level of this defect in an amorphous film was compared with a measurement, so those and their trends with composition are unchecked. In crystals, the enthalpies of making ZnF₂ and GaF₃ from their metals' oxides and F₂, with O₂ given off, were compared with measured ones, at 298 K and with r²SCAN's harmonic modes. HSE06's were 2.5% off (0.05 eV for each F; a root mean square), within our bar of 0.2 eV, r²SCAN's and DD-PBE0's 3%, and HISS's 6%. HSE06's gap of amorphous InGaZnO₄ is 21% under measured ones, and DD-PBE0's and HISS's are 8 to 9% over.", "cell": {"atoms": "In48 Ga12 Zn12 O102", "side_Å": 13.17, "film's_density_g/cm³": 6.37}, "site": "cell 5, site 151, an O that was chosen at random, apart from its cell's others", "cell's_gap_eV": {"r²SCAN": 1.22, "HSE06": 2.22, "DD-PBE0": 2.98, "HISS": 3.11, "HSE06, relaxed": 2.3}, "calculated_static_permittivity_in_the_correction": 14.0, "charges": [{"charge": "−1", "starting_structures": "54", "it_is": "a fluoride ion", "its_anions": [{"atom": "F", "its_metals_(and_how_many_O_each_has)": "Zn at 2.00 Å (3 O), Ga at 2.04 Å (4 O)", "Bader_charge_e": -0.82}], "from_the_chosen_site_Å": 3.56, "film's_change": {"furthest_move": "Zn by 0.82 Å", "move_over_0.5_Å": "1 Zn and 1 O", "bonds_broken": "1 Zn–O", "bonds_made": "1 Zn–O"}, "atoms_within_3.5_Å_xyz": "F 0.00 0.00 0.00; Zn -0.69 -0.84 1.68; Ga 1.91 0.67 -0.24; O 1.63 0.53 -2.04; Zn -0.78 2.25 1.23; O 1.30 2.41 -0.03; O 2.51 -0.57 0.96; O -1.73 0.76 2.22; O -1.25 -2.47 0.91; In 0.31 -0.87 -2.84; O -1.37 2.65 -0.54; In 0.18 2.34 -1.97; O 1.17 -3.10 -0.64; O -1.45 -2.03 -2.33; In -2.67 -2.09 -0.59; O 0.34 -0.91 3.31; O -0.71 0.91 -3.30", "its_own_atoms'_wavenumbers_cm⁻¹": [384, 234, 174], "formation_energy_eV": {"r²SCAN": -2.9, "HSE06": -2.77, "DD-PBE0": -3.11, "HISS": -3.26, "HSE06, relaxed": -2.8}, "of_which_the_images'_correction_in_r²SCAN_eV": 0.07, "to_add_for_a_free_energy_eV": {"against": "1 bar of F₂", "100 °C": 0.32}}], "note_on_the_runs": "A run of rough relaxations has up to four, with the time of all and the steps of the longest.", "run_times": ["rough r²SCAN relaxations of a search, in our DFT code, 16 runs (174 to 175 atoms): 106 to 2,023 s each on 4 vCPUs (AMD EPYC, Intel Xeon).", "relaxations with a learned potential, and not DFT (175 atoms): 7 s on one shared H100.", "r²SCAN relaxation and single point, in our DFT code (175 atoms): 230 s on 8 vCPUs (AMD EPYC).", "single points in HSE06, DD-PBE0, HISS, with the search for lower states, in our DFT code (175 atoms): 44 s on one H100.", "HSE06 relaxation and single point, in our DFT code (175 atoms): 23 s on one H100.", "r²SCAN force constants by finite differences, in our DFT code, 2 runs (174 to 175 atoms): 269 to 323 s each on 8 vCPUs (AMD EPYC).", "the molecule F₂ in each method, with its modes, in our DFT code (2 atoms): 210 s on 8 vCPUs (Intel Xeon).", "rough r²SCAN relaxations of a search, in our DFT code (174 atoms): 53 s on 8 vCPUs (AMD EPYC).", "r²SCAN relaxation and single point, in our DFT code (174 atoms): 18 s on one H200.", "single points in HSE06, DD-PBE0, HISS, with the search for lower states, in our DFT code (174 atoms): 40 s on one H200.", "HSE06 relaxation and single point, in our DFT code (174 atoms): 23 s on one H200.", "single points in r²SCAN, HSE06, DD-PBE0, HISS, with the search for lower states, in our DFT code (174 atoms): 136 s on one H200.", "single points in HSE06, with the search for lower states, in our DFT code (174 atoms): 39 s on one H200."]}